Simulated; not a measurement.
{"formula": "Hf4GaC2P", "space_group": "P-6m2", "property": "orbital make-up of the electronic states", "method": {"name": "r²SCAN, with Löwdin's projections of the states", "program": "our DFT code", "known_error": "In our tests on 61 crystals, our DFT code and VASP agreed within 0.05 eV on a centre and 1 point on a share nine times in ten, but another choice of orbitals often changes a share by 10 to 60% of itself, and typically moves a centre by 0.1 eV, or by 0.3 for an early metal's d and 0.7 for a metal's p."}, "notes": ["Our DFT code projects the states on free atoms' orbitals, made orthogonal by Löwdin's method, and our own script averages over energy, so counts and shares are approximate.", "A shell's centre is the mean energy of the middle 80% of its filled states, over all its element's atoms, and its marks are the means around their 10% and 90% points. Its count includes its share of the bonds, so a formally empty shell has one too.", "Energies are from the Fermi level, and states are counted down to −17 eV. A shell may have gaps between its marks, so its centre is a mean and needn't be a level. Weight in a distant band can pull a mark far out, and the centre too.", "Densities of states are of both spins, and are converged to about 5%, except beside narrow peaks and in dips. Those at the Fermi level are averaged over about 0.1 eV, so beside a steep edge they take in its tail.", "The rest of the states lies in shells that aren't named, such as most elements' outer s, or in no orbital, as between the atoms. Most metals' empty p shells aren't projected on, so their neighbours' counts and shares take in part of that weight.", "These states are calculated without spin–orbit coupling, which would split Hf 5d."], "values": {"filled_shells": {"Hf 5d": {"electrons_per_atom": 2.9, "centre_eV": null, "lower_mark_eV": null, "upper_mark_eV": -0.6}, "Ga 4s": {"electrons_per_atom": 1.2, "centre_eV": -5.93, "lower_mark_eV": -8.0, "upper_mark_eV": -3.0}, "Ga 4p": {"electrons_per_atom": 2.2, "centre_eV": -2.07, "lower_mark_eV": -6.3, "upper_mark_eV": -0.7}, "C 2p": {"electrons_per_atom": 3.4, "centre_eV": -3.38, "lower_mark_eV": -5.2, "upper_mark_eV": -2.1}, "P 3p": {"electrons_per_atom": 3.8, "centre_eV": -3.24, "lower_mark_eV": -5.5, "upper_mark_eV": -0.9}}, "states_at_the_fermi_level_per_eV_per_atom": 0.31, "mean_states_per_eV_per_atom_in_ranges_from_the_fermi_level": {"−1.5 to 0 eV": 0.49, "−0.3 to 0 eV": 0.33, "0 to 0.3 eV": 0.32, "0 to 1.5 eV": 0.25}, "shares_at_the_fermi_level_percent": {"Hf 5d": 77, "Ga 4p": 7, "P 3p": 6, "C 2p": 5, "Ga 4s": 1, "the rest": 4}, "states_at_the_fermi_level_per_eV_per_atom_of_its_element": {"Hf 5d": 0.48, "Ga 4s": 0.019, "Ga 4p": 0.18, "C 2p": 0.058, "P 3p": 0.16}}, "structure": {"cell": {"a": 3.356, "c": 12.87}, "sites": [["Hf", "2g", 0, 0, 0.3631], ["Hf", "2h", "1/3", "2/3", 0.1685], ["Ga", "1a", 0, 0, 0], ["C", "2i", "2/3", "1/3", 0.2638], ["P", "1d", "1/3", "2/3", 0.5]], "relaxed_in": "r²SCAN", "starting_structure": "a calculated one from the Open Quantum Materials Database"}, "ground_state": {"method": "r²SCAN", "program": "our DFT code", "energy_above_hull_meV_per_atom": 48, "magnetic_order": "none"}, "notes_on_the_results": {"notes": ["Part of Hf 5d lies far down, among the s bands, which pull its lower mark down to −8.9 eV, and can pull its centre too, which comes out at −3.17 eV, so neither is given as a value.", "Within 1.5 eV of the Fermi level the density of states, per eV and atom and averaged over about 0.1 eV, is highest (1.00) at −1.30 eV. It stays above half of that from −1.43 to −1.12 eV. Within 1.5 eV of the Fermi level it is lowest (0.14) at +0.80 eV."]}, "run_times": {"this_property": ["Our DFT code, r²SCAN single point with density of states (8 atoms, 432 k-points, 2,645-point k-mesh for the density of states): 68 s on 4 vCPUs (AMD EPYC)."]}}